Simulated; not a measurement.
{"formula": "CaSi2O5", "space_group": "C2/c", "property": "relaxed structure and ground state", "method": {"name": "SCAN", "program": "VASP 6.6.1", "in_general": "The crystal is relaxed with density functional theory in VASP, a plane-wave PAW code, using SCAN, a meta-GGA functional, with spin. DFT starts from a learned potential's guess (PET-MAD or PET-OMat) where that lies near the starting structure, and from the starting structure too where the guess goes far. A few collinear magnetic orders are tried wherever a moment survives, and the relaxation keeps the starting symmetry unless such an order lowers it. All this is at 0 K, for perfectly ordered crystals, without zero-point energy, spin–orbit coupling, a Hubbard U or long-range dispersion forces. VASP gives the energies, forces and stresses, and our own optimiser moves the atoms and the cell, with the stress corrected for the finite cutoff."}, "values": {"volume_Å3_per_atom": 9.98, "density_g_per_cm3": 3.67, "formation_energy_eV_per_atom": -3.143, "band_gap_eV": 5.85, "least_direct_gap_eV": 6.06, "magnetic_order": "none"}, "structure": {"cell": {"a": 6.339, "b": 8.38, "c": 6.545, "beta": 113.29}, "sites": [["Ca", "4e", 0, 0.3287, 0.25], ["Si", "4a", 0, 0, 0], ["Si", "4e", 0, 0.6856, 0.25], ["O", "4e", 0, 0.0596, 0.25], ["O", "8f", 0.0961, 0.2004, 0.6039], ["O", "8f", 0.197, 0.4336, 0.9134]], "relaxed_in": "SCAN", "starting_structure": "a guess that was made from an entry of the Crystallography Open Database, and that a learned potential may have relaxed", "before_relaxation": {"space_group": "C2/c", "cell": {"a": 6.407, "b": 8.484, "c": 6.623, "beta": 113.15}, "sites": [["Ca", "4e", 0, 0.3291, 0.25], ["Si", "4a", 0, 0, 0], ["Si", "4e", 0, 0.686, 0.25], ["O", "4e", 0, 0.0596, 0.25], ["O", "8f", 0.0958, 0.2003, 0.6029], ["O", "8f", 0.1967, 0.4331, 0.9132]]}}, "notes_on_the_results": {"notes": ["Relaxed CaSi₂O₅: space group C2/c, 16 atoms in the primitive cell, 9.98 Å³ per atom, 3.67 g/cm³", "Neighbours: Ca has 9 O (7 at 2.26 to 2.40 and 2 at 3.06 Å) and 1 Si at 2.99 Å [2 more O at 3.36 Å]. Si1 has 6 O (2 at 1.71, 2 at 1.82 and 2 at 1.86 Å) [SiO₆ octahedron]. Si2 has 4 O at 1.63 Å [SiO₄ tetrahedron, angles 104 to 112°]. O1 has 2 Si at 1.71 Å (146° apart) and 1 Ca at 2.26 Å. O2 has 2 Si at 1.63 and 1.82 Å (128° apart) and 2 Ca at 2.37 and 2.40 Å. O3 has 2 Si at 1.63 and 1.86 Å (145° apart) and 2 Ca at 2.37 and 3.06 Å. The shortest Si–Si distance is 3.10 Å and Ca–Ca 3.78 Å.", "Formation energy: −3.143 eV per atom, from fcc Ca (space group Fm-3m), Si (space group Fd-3m) and O₂ molecules.", "Magnetism: no moments survive from a start with parallel spins.", "Band gap (SCAN): 5.85 eV, indirect, from a point near k = (0.42, 0.04, −0.2) to Γ. The least direct gap is 6.06 eV, at Γ. Here k is in the reciprocal axes of the conventional cell."]}, "run_times": {"this_calculation": ["The learned potential PET-MAD, first guess at the structure, which DFT may not use (16 atoms): 13 s on 4 vCPUs (AMD EPYC).", "VASP, SCAN single point (16 atoms, 36 k-points, spin-polarised, light settings): 2.8 min on 4 vCPUs (AMD EPYC).", "VASP, SCAN single point (16 atoms, 144 k-points): 1.9 min on 16 vCPUs (AMD EPYC).", "The learned potential PET-OMat, finite-difference Hessian to precondition DFT's relaxation (16 atoms): 10 s on 4 vCPUs (AMD EPYC).", "VASP, SCAN relaxation (16 atoms, 36 k-points, 3 steps): 2.0 min on 16 vCPUs (AMD EPYC).", "VASP, SCAN single point with band energies (16 atoms, 63 k-points, bands at 158 k-points): 5.8 min on 16 vCPUs (AMD EPYC).", "Together these used 2.8 vCPU-hours."]}}